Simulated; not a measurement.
{"title": "Infrared bands of the groups that end aminated monoclinic HfO₂(001), with 3.8 bridging NH₂ and 3.8 bridging OH per nm²", "sort": "a face's ending", "surface": "aminated monoclinic HfO₂(001), with 3.8 bridging NH₂ and 3.8 bridging OH per nm²", "series": [{"series": "faces that are ended with NHₓ", "what_changes": "the surface", "here": "aminated monoclinic HfO₂(001), with 3.8 bridging NH₂ and 3.8 bridging OH per nm²"}], "method": {"structures": "The slab was cut from the bulk crystal, with 4 trilayers, of which the lowest is held. NH₃ was split on it, at places that were sought with the learned potential PET-MAD and ranked in r²SCAN+rVV10. Its back has the same ending, which is held too. r²SCAN+rVV10 in our DFT code relaxed the slab. The periodic cell is 10.18 by 10.37 Å at 90°, with about 10 Å of vacuum along z. For this record each method relaxed all but the 40 held atoms again, in that same cell, by our quasi-Newton optimiser on VASP's forces, to 0.015 eV/Å unless a doubt says otherwise.", "dft": "Plane-wave PAW DFT in VASP 6.6.1, with a cutoff of 520 eV, the Γ point alone, Gaussian smearing of 0.01 eV, a dipole correction, and no spin unless a note says so. A value is r²SCAN+rVV10's unless it names another method.", "vibrations": "Each method's force constants are from central differences of its forces, at ±0.03 Å, or ±0.015 Å for an H on C, N, O, F or another H. Only the atoms whose positions are listed move: the top's ending groups, and usually the atoms that hold them. The others are held in place, and atoms that a translation of the slab relates share their constants.", "bands": "A band gathers nearby modes with one assignment, and gives their summed intensity and their mean wavenumber, weighted by the intensities of r²SCAN+rVV10's modes. Another method's modes, and those with every moving H replaced by D, are matched by overlap, and left out where that is poor. Modes under 300 cm⁻¹ aren't given, nor the slab's own, nor most that are dark because like groups move out of phase. A band's coupling is the kinetic energy that the held neighbours would have as free masses, as a share of its own. It's stated from 4%, where the band is less sure, and the band is left out from 8%, or from 30% for a ligand's own motion. Some that are given still lie among the slab's own phonons, and would mix with them.", "assignments": "Our code makes the assignments, by each bond's share of the potential energy and the bends' kinetic energies. Shares are rough for bends, and for bonds in a ring or a bridge, so a name with a share under half is unsure too. “On” lists a group's bonded neighbours, and a dash says nothing of a bond's order. Symmetric and antisymmetric compare a bridge's bonds to like atoms, and otherwise the like bonds of the atom that is named first. A group is called hydrogen-bonded if its H points towards a C, N, O or F within 2.2 Å, and weakly so within 2.6 Å. Those limits are 2.3 and 2.9 Å for a heavier chalcogen or halogen, and 1.8 and 2.05 Å for a hydride. A force constant is the Cartesian one between the bond's two atoms, along the bond, and not a valence one.", "intensities": "An intensity is the usual double-harmonic one, per mole of cells, for only the named directions of the field. The normal one is from the slope of the whole cell's dipole, so it includes the slab's screening, and is that for a field in the vacuum. The in-plane one sums both directions, from PBEsol's Born charges by perturbation theory, with no dipole correction. These are rough on so few k-points, and what their sum misses zero by is taken off the slab's own heavy atoms. ", "anharmonicity": "“With anharmonicity” is an estimate for stretches of H, which takes each bond as a Morse oscillator whose exponent is from DFT's forces at ±0.06 Å, with one exponent for all of a carbon's H. It's rough for hydrogen-bonded groups."}, "known_errors": ["Against 27 measured bands of groups on oxides and nitrides, mostly as powders or films, r²SCAN+rVV10's wavenumbers (with anharmonicity for stretches of H, and otherwise harmonic) are a median 1.5% off, or 27 cm⁻¹, with 11 too high. 25 are within 6%, and the worst is 9% off. Of 24 differences of 20 cm⁻¹ or more between like bands, 19 have the right sign, and their median error is 60%. 2 more measured bands couldn't be matched with a calculated one. 1 hadn't finished, and couldn't turn the verdict. That missed our marks, which were a median of 2.5%, nine in ten within 6%, four signs in five, and differences to 50%.", "Intensities weren't checked on surfaces. In 21 measured bands of 8 small gases, r²SCAN+rVV10's are a median 18% off, and lie between 0.7 and 1.6 times the measured ones, which are themselves unsure by 10 to 20%.", "On 10 structures, letting one more shell of atoms move moved the bands above 1200 cm⁻¹ by a median of under 0.1% (at most 0.9%), and moved or split the lower ones by a median 0.7% (at most 7.4%). The former's intensities of over 10 km/mol changed by a median of under 1% (at most 87%).", "On 10 structures, a cutoff of 800 eV with finer grids (or on a metal a finer k-mesh and semicore shells) moved the bands above 1200 cm⁻¹ by a median 0.4% (at most 0.9%), and moved or split the lower ones by a median 0.2% (at most 2.1%). The former's intensities of over 10 km/mol changed by a median 3% (at most 25%).", "Wavenumbers are unscaled, and are for this one structure at rest, with its periodic images moving in phase. Overtones, Fermi resonances, line widths, temperature, other conformers and sites, and coupling to groups that are held are all left out."], "on_this_surface": {"moving_atoms": "Hf₈N₄H₁₂O₄", "modes_given": "40 of 84", "bands": [{"assignment": "antisymmetric N–H stretch of NH₂ on two Hf", "at": "N117 N118 N119 N120", "modes": 4, "harmonic_per_cm": {"r²SCAN+rVV10": 3557, "rev-vdW-DF2": 3456, "PBEsol": 3482}, "with_anharmonicity_per_cm": 3400, "harmonic_with_D_per_cm": 2618, "normal_intensity_km_per_mol": {"r²SCAN+rVV10": 5.1, "rev-vdW-DF2": 4.9, "PBEsol": 7.6}, "in_plane_intensity_km_per_mol": {"PBEsol": 16}, "bond_Å": {"r²SCAN+rVV10": 1.014, "rev-vdW-DF2": 1.023, "PBEsol": 1.024}, "force_constant_eV_per_Å2": 40.9}, {"assignment": "symmetric N–H stretch of NH₂ on two Hf", "at": "N117 N118 N119 N120", "modes": 4, "harmonic_per_cm": {"r²SCAN+rVV10": 3475, "rev-vdW-DF2": 3377, "PBEsol": 3396}, "with_anharmonicity_per_cm": 3318, "harmonic_with_D_per_cm": 2513, "normal_intensity_km_per_mol": {"r²SCAN+rVV10": 5.8, "rev-vdW-DF2": 5.5, "PBEsol": 6.9}, "in_plane_intensity_km_per_mol": {"PBEsol": 1.0}, "bond_Å": {"r²SCAN+rVV10": 1.014, "rev-vdW-DF2": 1.023, "PBEsol": 1.024}, "force_constant_eV_per_Å2": 40.9}, {"assignment": "O–H stretch of hydrogen-bonded OH on two Hf", "at": "O105 O106 O107 O108", "modes": 4, "harmonic_per_cm": {"r²SCAN+rVV10": 3061, "rev-vdW-DF2": 2888, "PBEsol": 2784}, "range_per_cm": [3061, 3078], "with_anharmonicity_per_cm": 2740, "harmonic_with_D_per_cm": 2233, "normal_intensity_km_per_mol": {"r²SCAN+rVV10": 6.1, "rev-vdW-DF2": 4.7, "PBEsol": 4.6}, "in_plane_intensity_km_per_mol": {"PBEsol": 10000}, "bond_Å": {"r²SCAN+rVV10": 0.997, "rev-vdW-DF2": 1.012, "PBEsol": 1.02}, "force_constant_eV_per_Å2": 33.3, "hydrogen_bond": "1.70 Å from H to O"}, {"assignment": "scissor of NH₂ on two Hf", "at": "N117 N118 N119 N120", "modes": 4, "harmonic_per_cm": {"r²SCAN+rVV10": 1561, "rev-vdW-DF2": 1520, "PBEsol": 1489}, "harmonic_with_D_per_cm": 1150, "normal_intensity_km_per_mol": {"r²SCAN+rVV10": 91, "rev-vdW-DF2": 84, "PBEsol": 91}, "in_plane_intensity_km_per_mol": {"PBEsol": 7.6}}, {"assignment": "bend of OH on two Hf", "at": "O105 O106 O107 O108", "modes": 4, "harmonic_per_cm": {"r²SCAN+rVV10": 1215, "rev-vdW-DF2": 1200, "PBEsol": 1208}, "range_per_cm": [1213, 1217], "harmonic_with_D_per_cm": 876, "normal_intensity_km_per_mol": {"r²SCAN+rVV10": 2.0, "rev-vdW-DF2": 2.2, "PBEsol": 1.8}, "in_plane_intensity_km_per_mol": {"PBEsol": 500}}, {"assignment": "bend of OH on two Hf", "at": "O105 O106 O107 O108", "modes": 4, "harmonic_per_cm": {"r²SCAN+rVV10": 849, "rev-vdW-DF2": 846, "PBEsol": 887}, "harmonic_with_D_per_cm": 619, "normal_intensity_km_per_mol": {"r²SCAN+rVV10": 64, "rev-vdW-DF2": 56, "PBEsol": 52}, "in_plane_intensity_km_per_mol": {"PBEsol": 320}}, {"assignment": "wag of NH₂ on two Hf", "at": "N117 N118 N119 N120", "share_percent": 74, "mixed_with": "twist of NH₂ on two Hf (21%)", "modes": 4, "harmonic_per_cm": {"r²SCAN+rVV10": 720, "rev-vdW-DF2": 706, "PBEsol": 682}, "range_per_cm": [720, 735], "harmonic_with_D_per_cm": 557, "normal_intensity_km_per_mol": {"r²SCAN+rVV10": 1.5, "rev-vdW-DF2": 2.3, "PBEsol": 2.5}, "in_plane_intensity_km_per_mol": {"PBEsol": 930}}, {"assignment": "twist of NH₂ on two Hf", "at": "N117 N118 N119 N120", "share_percent": 64, "mixed_with": "wag of NH₂ on two Hf (25%)", "modes": 4, "harmonic_per_cm": {"r²SCAN+rVV10": 687, "rev-vdW-DF2": 667, "PBEsol": 666}, "range_per_cm": [683, 692], "harmonic_with_D_per_cm": 489, "normal_intensity_km_per_mol": {"r²SCAN+rVV10": 6.2, "rev-vdW-DF2": 4.6, "PBEsol": 4.6}, "in_plane_intensity_km_per_mol": {"PBEsol": 320}}, {"assignment": "rock of NH₂ on two Hf", "at": "N117 N118 N119 N120", "modes": 4, "harmonic_per_cm": {"r²SCAN+rVV10": 584, "rev-vdW-DF2": 574, "PBEsol": 560}, "range_per_cm": [584, 590], "harmonic_with_D_per_cm": 468, "normal_intensity_km_per_mol": {"r²SCAN+rVV10": 0.9, "rev-vdW-DF2": 0.9, "PBEsol": 1.4}, "in_plane_intensity_km_per_mol": {"PBEsol": 95}}, {"assignment": "antisymmetric Hf–O stretch of OH on two Hf", "at": "O105 O106 O107 O108", "share_percent": 79, "coupling_percent": 5, "modes": 4, "harmonic_per_cm": {"r²SCAN+rVV10": 523, "rev-vdW-DF2": 513, "PBEsol": 506}, "range_per_cm": [523, 540], "harmonic_with_D_per_cm": 525, "normal_intensity_km_per_mol": {"r²SCAN+rVV10": 4.2, "rev-vdW-DF2": 2.9, "PBEsol": 4.8}, "in_plane_intensity_km_per_mol": {"PBEsol": 1600}, "bond_Å": {"r²SCAN+rVV10": 2.143, "rev-vdW-DF2": 2.146, "PBEsol": 2.142}, "force_constant_eV_per_Å2": 5.0}], "strongest_left_out_for_their_coupling": ["Hf–N stretch of NH₂ on two Hf", "Hf–O stretch of OH on two Hf"], "agreement": "rev-vdW-DF2's wavenumbers lie a mean 2.4% below r²SCAN+rVV10's, and it agrees on the order of 9 of 9 pairs of bands 20 to 200 cm⁻¹ apart. PBEsol's wavenumbers lie a mean 3.0% below r²SCAN+rVV10's, and it agrees on the order of 9 of 9 pairs of bands 20 to 200 cm⁻¹ apart.", "positions_Å": "Hf97 6.76 2.76 14.72; Hf98 16.94 -2.42 14.72; Hf99 11.85 2.76 14.72; Hf100 22.03 -2.42 14.72; Hf101 19.01 0.21 14.96; Hf102 13.92 0.21 14.96; Hf103 3.74 5.40 14.96; Hf104 8.83 5.40 14.96; O105 5.61 4.46 15.42; O106 15.79 -0.73 15.42; O107 20.88 -0.73 15.42; O108 10.70 4.45 15.42; H109 6.23 5.18 15.72; H110 21.50 -0.01 15.71; H111 11.32 5.18 15.71; H112 16.41 -0.01 15.71; N117 18.24 -1.36 16.29; N118 2.98 3.82 16.29; N119 13.15 -1.36 16.29; N120 8.06 3.82 16.29; H121 18.91 -2.06 16.61; H122 3.64 3.13 16.61; H123 13.82 -2.06 16.61; H124 8.73 3.13 16.61; H125 2.45 4.12 17.10; H126 17.72 -1.06 17.10; H127 7.54 4.12 17.10; H128 12.63 -1.06 17.10"}, "run_times": ["r²SCAN+rVV10 relaxation in VASP, after a rough warm-up in PBEsol, 2 runs (128 atoms): 1,082 to 11,828 s each on 32 vCPUs (AMD EPYC).", "r²SCAN+rVV10 force constants and dipole derivatives by finite differences in VASP, after a rough warm-up in PBEsol, 3 runs (128 atoms): 2,803 to 7,239 s each on 32 vCPUs (AMD EPYC, Intel Xeon).", "rev-vdW-DF2 relaxation in VASP, after a rough warm-up in PBEsol (128 atoms): 5,966 s on 16 vCPUs (AMD EPYC).", "rev-vdW-DF2 force constants and dipole derivatives by finite differences in VASP, after a rough warm-up in PBEsol, 3 runs (128 atoms): 2,067 to 3,662 s each on 16 vCPUs (AMD EPYC, Intel Xeon).", "PBEsol relaxation in VASP, after a rough warm-up in PBEsol (128 atoms): 6,544 s on 16 vCPUs (AMD EPYC).", "PBEsol force constants and dipole derivatives by finite differences in VASP, after a rough warm-up in PBEsol, 3 runs (128 atoms): 2,283 to 3,770 s each on 16 vCPUs (AMD EPYC).", "PBEsol Born charges by perturbation theory in VASP, after a rough warm-up in PBEsol (128 atoms): 7,112 s on 16 vCPUs (AMD EPYC)."]}